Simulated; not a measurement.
{"formula": "Rb2Li2CoO4", "space_group": "P-1", "property": "orbital make-up of the electronic states", "method": {"name": "r²SCAN+U (U = 2.3 eV on Co), with Löwdin's projections of the states", "program": "our DFT code", "known_error": "In our tests on eleven compounds of Cr to Ni, VASP's U, which acts on other orbitals than our DFT code's, gave the d states 1 to 9 points more of the valence edge, in one made the lowest empty state another band's, and moved the d states' centre up by up to 0.4 eV and the anion's p down by up to 0.6 in the five where those were compared, while another choice of orbitals often changes a share by 10 to 60% of itself."}, "notes": ["Our DFT code projects the states on free atoms' orbitals, made orthogonal by Löwdin's method, and our own script averages over energy, so counts and shares are approximate.", "A shell's centre is the mean energy of the middle 80% of its filled states, over all its element's atoms, and its marks are the means around their 10% and 90% points. Its count includes its share of the bonds, so a formally empty shell has one too.", "What a shell has below the lowest energy that is counted, as in the 2s bands of N, O and F, is left out, so its count can be short.", "Energies are from the valence-band top, and states are counted down to −12 eV, or −17 for Rb 4p. A shell may have gaps between its marks, so its centre is a mean and needn't be a level. Weight in a distant band can pull a mark far out, and the centre too.", "The U lowers the filled states of the shell that it acts on and raises the empty ones, so these figures depend on its size.", "The shares of the highest filled and the lowest empty state are means over any states that are degenerate with them. Those within 0.3 eV can differ, since a flatter band nearby can outweigh that state.", "The rest of the states lies in shells that aren't named, such as most elements' outer s, or in no orbital, as between the atoms. Most metals' empty p shells aren't projected on, so their neighbours' counts and shares take in part of that weight.", "These states are calculated without spin–orbit coupling, which would split Rb 4p.", "The remaining notes are on the crystal's structure and ground state.", "In our tests on oxides, the gap in r²SCAN with a U missed measured ones by 0.5 eV on average, and was about as often too wide as too narrow.", "r²SCAN+U can choose the wrong magnetic order, or give one to a crystal that really has none."], "values": {"filled_shells": {"Rb 4p": {"electrons_per_atom": 5.9, "centre_eV": -9.93, "lower_mark_eV": -10.4, "upper_mark_eV": -9.4}, "Co 3d": {"electrons_per_atom": 6.7, "centre_eV": -4.89, "lower_mark_eV": -6.3, "upper_mark_eV": -1.2}, "O 2p": {"electrons_per_atom": 5.2, "centre_eV": -1.78, "lower_mark_eV": -3.7, "upper_mark_eV": -0.3}}, "shares_within_0.3_eV_of_the_valence_band_top_percent": {"O 2p": 81, "Co 3d": 16, "the rest": 3}, "shares_within_0.3_eV_of_the_conduction_band_bottom_percent": {"Co 3d": 67, "O 2p": 29, "the rest": 3}, "shares_of_the_highest_filled_state_percent": {"O 2p": 81, "Co 3d": 16, "the rest": 3}, "shares_of_the_lowest_empty_state_percent": {"Co 3d": 67, "O 2p": 29, "the rest": 4}}, "structure": {"cell": {"a": 5.609, "b": 5.724, "c": 8.783, "alpha": 83.68, "beta": 73.17, "gamma": 85.38}, "sites": [["Rb", "2i", 0.017, 0.1485, 0.2764], ["Rb", "2i", 0.2811, 0.7187, 0.0266], ["Li", "2i", 0.1977, 0.5899, 0.4207], ["Li", "2i", 0.4171, 0.1859, 0.4459], ["Co", "2i", 0.3586, 0.3151, 0.7243], ["O", "2i", 0.1285, 0.3582, 0.6124], ["O", "2i", 0.2335, 0.2015, 0.924], ["O", "2i", 0.3903, 0.8681, 0.3986], ["O", "2i", 0.4807, 0.4246, 0.2759]], "relaxed_in": "r²SCAN+U (U = 2.3 eV on Co)", "starting_structure": "a guess, made by putting other elements into another crystal's structure, and relaxing or resizing it with learned potentials"}, "ground_state": {"method": "r²SCAN+U", "program": "our DFT code", "energy_above_hull_meV_per_atom": 0, "magnetic_order": "antiferromagnetic", "kind_of_order_is_decided_in_this_method": false}, "notes_on_the_results": {"notes": ["The highest energy at which Rb 4p holds most of the states is −9.16 eV, and the next band begins 2.80 eV above that."]}, "run_times": {"this_property": ["Our DFT code, r²SCAN+U single point with density of states (18 atoms, 75 k-points, 770-point k-mesh for the density of states, spin-polarised): 5.2 min on 16 vCPUs (Intel Xeon)."]}}